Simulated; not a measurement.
{"formula": "KCuCl3", "space_group": "P2_1/c", "property": "Bader charges", "method": {"name": "r²SCAN+U (U = 3 eV on Cu), with Bader's analysis of the density", "program": "our DFT code", "known_error": "In our tests on over 100 crystals, our DFT code's and VASP's mean charges of an element differed by 0.01 e in the median, and by about 0.3 e at most, in perchlorates, where our DFT code's match a calculation with all the electrons."}, "notes": ["Sites are numbered by element in the order of the structure's list, and are given only where an element's atoms differ by 0.05 e or more.", "A Bader charge is not an oxidation state: in a salt it's usually smaller, and in an alloy it also counts how the atoms share the space.", "Our own script averages the atoms' charges, and gives any maximum of the density on a bond between two like atoms of a non-metal or metalloid to those atoms.", "The remaining notes are on the crystal's structure and ground state.", "In our tests on five chlorides and bromides, the gap in r²SCAN with a U was up to 1.5 eV too narrow.", "r²SCAN+U can choose the wrong magnetic order, or give one to a crystal that really has none."], "caution": "The crystal's structure or ground state is in some doubt; see the notes after the results.", "values": {"mean_charges_e": {"K": 0.87, "Cu": 1.02, "Cl": -0.63}, "charges_of_unlike_sites_e": {"Cl1": -0.56, "Cl2": -0.66, "Cl3": -0.66}, "mean_basin_volumes_Å3": {"K": 20.8, "Cu": 11.6, "Cl": 29.5}}, "structure": {"cell": {"a": 4.026, "b": 13.818, "c": 8.743, "beta": 96.81}, "sites": [["K", "4e", 0.219, 0.1697, 0.4434], ["Cu", "4e", 0.2367, 0.5492, 0.6572], ["Cl", "4e", 0.181, 0.0988, 0.0337], ["Cl", "4e", 0.2712, 0.6988, 0.7634], ["Cl", "4e", 0.3209, 0.5079, 0.1792]], "relaxed_in": "r²SCAN+U (U = 3 eV on Cu)", "starting_structure": "a measured one from the Crystallography Open Database"}, "ground_state": {"method": "r²SCAN+U", "program": "our DFT code", "energy_above_hull_meV_per_atom": 0, "magnetic_order": "antiferromagnetic"}, "notes_on_the_results": {"notes": ["The remaining notes are on the crystal's structure and ground state.", "Learned potentials relaxed some other structures of this formula and put them higher, and DFT didn't calculate them, so one may still be lower."]}, "run_times": {"this_property": ["Our DFT code, r²SCAN+U single point with Bader charges (20 atoms, 84 k-points, spin-polarised): 80 s on 16 vCPUs (AMD EPYC)."]}}